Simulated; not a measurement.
{"step": "NbCp(CO)4* → Nb(cyclo[CCHCHCHCH])(CO)4* + H*", "covered_by": "Nb*, 32 in the cell, or 15.6 a nm²", "abbreviations": {"Cp": "cyclopentadienyl, C5H5"}, "face": "NbSi₂(10-12)", "about": "Part of a network of reactions for the thermal atomic layer deposition of NbSi2 on itself. The slab was cut from the crystal at rev-vdW-DF2's lattice (a = 4.810, c = 6.607 Å), and is 7.6 Å thick, with its lowest 52% of atoms held and Si outermost. In rev-vdW-DF2 it had the lowest surface energy, by only 1 to 3%, of 24 endings of 6 low-index faces that aren't polar, each in its smallest cell, at chemical potentials midway between those of the film's equilibria with its two neighbouring solids. In rev-vdW-DF2's tests of this slab with Cl, CO and an adatom, a finer k-mesh than the energies' moved an energy of adsorption by up to 0.006 eV (0.5%), a wider cell (where the site was the same) by 0.01 eV (1.0%), and more held layers by 0.03 eV (2.5%), where the percentages are of those energies' mean size.", "method": "Plane-wave PAW DFT in our DFT code. rev-vdW-DF2 made the structures and vibrations, from starts that learned potentials proposed, and r²SCAN+rVV10, optB88-vdW and RPBE are single points on those structures. optB88-vdW is close kin to rev-vdW-DF2, so their agreement shows little. RPBE has no dispersion, so it binds large fragments too weakly, to the slab and to each other. A star marks what is adsorbed. Energies are electronic, with no zero-point energy unless they say so. PET-MAD ran with D3 dispersion. The slab is Nb36Si80, with its lowest 60 atoms held, in a cell of 2.05 nm² by 27.5 Å, with a dipole correction. Its k-mesh is 2×2 shifted for structures and 2×2 shifted for energies, which are extrapolated from a Gaussian smearing of 0.2 eV. Each energy had a search for lower electronic states. rev-vdW-DF2's also tested for a magnet, and the other methods have spin only where it found one. In a bond or a structure the slab's atoms are marked (s) and the layer's (l), and z is from the slab's highest atom under the layer alone. Atoms count as bonded within 1.22 times the sum of their covalent radii plus 0.1 Å, and hollows of different stacking aren't told apart. Wavenumbers are with the slab held still, so by the reduced mass the stretch of a bond to one of its atoms is too low, by up to about half where that atom is much the lighter. The layer is held still too, so the stretch of a heavy atom's bond to one of its light atoms can be several times too low. The layer serves as the surface. Its atoms stay near their places in the lowest arrangement found in which all touch the slab, and none of the slab's moves by over about 1.8 Å. Each energy is taken against that layer alone. Whatever the equation names is added to the whole layer. Whether such a layer would form, or last at a process's temperature, isn't tested here. Each reactant and product is at its lowest found, in a cell of its own with the whole layer.", "the_layer_alone_in_rev-vdW-DF2": {"copies_by_their_bonds": {"Nb to 1 Si": 8, "Nb to 1 Nb and 2 Si": 5, "Nb to 3 Nb and 4 Si": 4, "Nb to 2 Nb and 5 Si": 4, "Nb to 1 Nb and 3 Si": 3, "Nb to 2 Nb and 3 Si": 2, "Nb to 2 Nb and 4 Si": 2, "Nb to 2 Si": 1, "Nb to 4 Si": 1, "Nb to 1 Nb and 1 Si": 1, "Nb to 1 Nb and 4 Si": 1}, "contacts_of_bonding_length_between_copies": {"Nb–Nb": 93}, "it_rebuilds_the_face": "It moves atoms of the slab by up to about 1.8 Å."}, "search": "The learned potential PET-MAD began 18 scans and 40 guesses with the bonds half made, and refined the lowest. DFT tried 3 of its lowest paths, and a lower one may exist. Moves between sites are taken to be faster than the step.", "known_errors": ["Against 15 barriers of small molecules on Ru, Rh, Ir and NiAl, derived from measurements (three are those of functionals that match molecular beams, one of them RPBE), the mean absolute error was 0.41 eV (46% of the mean size) in rev-vdW-DF2, 0.50 (55%) in r²SCAN+rVV10, 0.35 (39%) in optB88-vdW and 0.16 (18%) in RPBE. On average rev-vdW-DF2 put the 7 from the gas 0.56 eV (77%) too low, the 5 splittings on the surface 0.29 eV (31%) too low and the 3 recombinations 0.28 eV (22%) too high. In rev-vdW-DF2, 29 differences between them of over 0.2 eV (0.87 on average) were 58% off, and 86% had the right sign. So rev-vdW-DF2 missed our pass mark (0.2 eV and 25%, with differences under 50% off and 85% right in sign). RPBE met it. Trends between faces are barely tested. No measured case had a halogen, a precursor or a large ligand, or was on Mo or a silicide.", "In all 26 whole reactions that were checked against tabulated enthalpies (of metal halides, carbonyls and RuO₄), all four methods put the way from the gaseous precursor to the film too far uphill, by a mean 1.6 to 1.9 eV a molecule (47% to 57% of the mean size). Their spread doesn't show this error, and how it's shared among the steps is unknown.", "That check is of clean faces. Among spectators only two values were checked, water's binding among O on Ru and CO's barrier to burning among O on Rh (with 0.44 of a layer, against the measured 0.5), and the mean absolute error was 0.18 eV (20% of the mean size) in rev-vdW-DF2, 0.33 (37%) in r²SCAN+rVV10, 0.18 (21%) in optB88-vdW and 0.27 (30%) in RPBE. These are too few for a pass.", "A lower arrangement may exist. A fragment that is no step's reactant has seldom had such a start.", "Of 161 random states and tops on covered faces, a search twice as long from another seed found one lower by over 0.1 eV for 29 (18%), by 1.12 eV at most, and only a higher one for 25. It found one for 1 of the 2 that had none.", "In 14 random cases with no spin in the narrower cells, VASP's r²SCAN+rVV10 gave the saddles' heights over their two ends within 0.008 eV of this program's on average (1.0% of their mean size), and 0.04 eV at worst."], "outcome": "The top is a saddle that was converged on DFT's forces, with a negative curvature along its mode. DFT relaxations from its two sides gave the structures before and after it. Those could stop at 0.05 eV/Å, so either may be a shelf and no true minimum.", "top_above_the_reactants_eV": {"covered": {"rev-vdW-DF2": 2.07, "r²SCAN+rVV10": 2.35, "optB88-vdW": 2.08, "RPBE": 2.44, "range": "0.37 eV, 17% of their mean size (0.28 eV without RPBE)"}}, "top_above_the_free_molecule_eV": {"covered": {"rev-vdW-DF2": -6.98, "r²SCAN+rVV10": -7.63, "optB88-vdW": -6.74, "RPBE": -3.39, "range": "4.24 eV, 69% of their mean size (0.89 eV without RPBE)", "signs": "agree"}}, "rates": {"about": "By transition-state theory, at kT/h over the highest in free energy of the top and the two sides, with no tunnelling, diffusion or count of equivalent paths. Where two fragments meet, a constant is per site, and is to be multiplied by both coverages. The adsorbate's atoms vibrate harmonically on a rigid slab, with imaginary modes and those under 50 cm⁻¹ raised to that, which understates the entropy of what is loosely bound. They leave out the layer's own vibrations and the entropy of its arrangements. The products apart have no energy here, so no rise to them is counted.", "°C": [200, 300, 400], "forward": {"rev-vdW-DF2_zero_point_change_to_the_top_eV": -0.29, "rev-vdW-DF2_prefactor_over_the_top_at_300_°C_per_s": "1.1e+13", "log10_rate_constant_per_s": {"rev-vdW-DF2": [-6.0, -2.6, -0.1], "r²SCAN+rVV10": [-9.0, -5.0, -2.2], "optB88-vdW": [-6.1, -2.7, -0.2], "RPBE": [-9.9, -5.8, -2.9], "range": [3.9, 3.2, 2.8], "range_without_RPBE": [3.0, 2.4, 2.1]}}, "from_the_gas": {"about": "Of an ideal gas that is trapped at every collision, and then either leaves or takes this step, on 15 sites a nm².", "collisions_per_site_and_s_at_10_Pa": [4900.0, 4500.0, 4100.0], "log10_chance_per_collision": {"rev-vdW-DF2": [0.0, 0.0, 0.0], "r²SCAN+rVV10": [0.0, 0.0, 0.0], "optB88-vdW": [0.0, 0.0, 0.0], "RPBE": [0.0, 0.0, 0.0], "range": [0.0, 0.0, 0.0], "range_without_RPBE": [0.0, 0.0, 0.0]}}}, "in_rev-vdW-DF2": {"apart": {"NbCp(CO)4*": "Nb to 3 Nb; C to 4 Nb (×2); O to 2 Nb (×4); C to 2 Nb (×2)"}, "along_the_path": {"before": {"eV_against_the_top_on_the_structures_mesh": -0.34, "parting_C4–H5_Å": 1.15, "bonded": "Nb to 3 Nb; C to 2 Nb (×2); H to 1 Nb (×2); C to 3 Nb (×3); O to 3 Nb (×3)"}, "top": {"eV_against_the_top_on_the_structures_mesh": 0.0, "parting_C4–H5_Å": 1.54, "bonded": "Nb to 3 Nb; C to 2 Nb (×2); H to 1 Nb (×2); C to 3 Nb (×3); O to 3 Nb (×3)"}, "after": {"eV_against_the_top_on_the_structures_mesh": -0.91, "parting_C4–H5_Å": 3.3, "bonded": "Nb to 3 Nb; C to 2 Nb (×2); H to 1 Nb; H to 3 Nb; C to 3 Nb (×3); O to 3 Nb (×3)"}}, "at_the_top": {"bonds_to_the_slab_Å": {"Nb1–Nb(l)": [2.74, 2.98, 3.08], "C2–Nb(l)": [2.36, 2.43], "H3–Nb(l)": [2.08], "C4–Nb(l)": [2.25, 2.41], "H5–Nb(l)": [1.89], "C12–Nb(l)": [2.21, 2.22, 2.31], "O13–Nb(l)": [2.22, 2.23, 2.27], "C14–Nb(l)": [2.16, 2.28, 2.31], "O15–Nb(l)": [2.2, 2.21, 2.28], "C16–Nb(l)": [2.18, 2.2, 2.28], "O17–Nb(l)": [2.22, 2.23, 2.26]}, "own_bonds_Å": {"C2–H3": 1.16, "C2–C4": 1.47, "Nb1–C6": 2.5, "C4–C6": 1.47, "Nb1–C8": 2.42, "C6–C8": 1.43, "Nb1–C10": 2.6, "C2–C10": 1.49, "C8–C10": 1.41, "Nb1–C12": 2.31, "C12–O13": 1.44, "Nb1–C14": 2.29, "C14–O15": 1.5, "Nb1–C16": 2.23, "C16–O17": 1.47, "Nb1–C18": 2.15, "C18–O19": 1.16}, "bader_charge_e": -5.5, "bader_charges_e": {"Nb1": 1.48, "C2": -0.36, "C4": -0.4, "C6": -0.15, "C8": -0.15, "C10": -0.15, "C12": -0.61, "O13": -1.11, "C14": -0.74, "O15": -1.09, "C16": -0.63, "O17": -1.11, "C18": 0.8, "O19": -1.13}, "work_function_eV": {"the_layer_alone": 4.15, "with_it": 4.05}, "wavenumbers_cm-1": "1019i 38 62 121 139 165 177 182 223 252 256 279 298 315 325 337 348 352 359 368 377 396 409 417 424 434 445 498 536 567 572 576 603 664 670 726 747 754 781 805 843 879 930 1009 1044 1066 1150 1191 1272 1340 1395 1518 1923 2264 3093 3122 3127", "structure_Å": "Nb1 0.00 0.00 2.91; C2 -2.59 1.43 3.47; H3 -3.63 1.91 3.68; C4 -1.53 2.46 3.43; H5 -2.37 3.75 3.46; C6 -0.49 1.99 4.35; H7 0.40 2.56 4.62; C8 -0.93 0.79 5.00; H9 -0.42 0.30 5.83; C10 -2.11 0.36 4.38; H11 -2.69 -0.52 4.67; C12 -1.80 -0.79 1.71; O13 -3.19 -1.00 2.04; C14 1.35 -1.49 1.81; O15 2.10 -2.74 2.21; C16 0.62 1.77 1.70; O17 0.86 3.16 2.07; C18 1.88 -0.09 3.96; O19 2.90 -0.27 4.47; Nb(l) 1.65 0.31 0.45; Nb(l) -1.60 1.47 1.24; Nb(l) -0.31 -1.88 0.50; Nb(l) -4.40 0.86 2.06; Nb(l) -1.09 4.26 2.16; Nb(l) -2.96 -0.58 -0.18; Nb(l) -5.09 -1.87 1.24; Nb(l) 3.02 -2.08 0.33; Nb(l) 4.00 -3.84 2.21; Nb(l) 1.44 -4.65 1.17; Nb(l) 0.46 2.95 -0.15; Nb(l) 1.53 5.12 1.26"}}, "notes": ["The clean face's top is no saddle."], "doubts": ["Some of these results are doubtful; see the notes after them."], "notes_on_the_results": {"doubts": ["NbCp(CO)4* moves distant atoms of the slab or the layer by up to 0.56 Å, so its energy may include a change of the face itself.", "On PET-MAD 46 of 112 starts of NbCp(CO)4* broke up, so it may split as it lands. Its state is only the lowest that stayed whole.", "The clean face's top moves an atom of the slab by 1.21 Å, so it doesn't simply lie on the face as that was cut."]}, "run_times": ["a search for a fragment's layers with the learned potential PET-MAD (156 atoms): 7,398 s on 16 vCPUs (AMD EPYC).", "anneals by molecular dynamics, and relaxations with a learned potential, and not DFT (148 atoms): 36 s on one shared H100.", "relaxations with a learned potential, and not DFT (148 atoms): 2 s on one shared H100.", "rev-vdW-DF2 relaxation of a slab in our DFT code, 4 runs (148 atoms): 371 to 573 s each on 16 vCPUs (AMD EPYC).", "rev-vdW-DF2 single point on a slab in our DFT code, with a search for lower electronic states, 4 runs (148 to 167 atoms): 86 to 635 s each on 16 vCPUs (AMD EPYC).", "a search for a fragment's poses with the learned potential PET-MAD (167 atoms): 4,723 s on 16 vCPUs (AMD EPYC).", "a search for a step's saddles with the learned potential PET-MAD (167 atoms): 4,434 s on 16 vCPUs (AMD EPYC).", "rev-vdW-DF2 search for a saddle and its ends in our DFT code, with the learned potential PET-MAD choosing the steps, 2 runs (167 atoms): 1,092 to 4,861 s each on 16 vCPUs (AMD EPYC).", "r²SCAN+rVV10 single point on a slab in our DFT code, with a search for lower electronic states, 2 runs (148 to 167 atoms): 302 to 370 s each on 16 vCPUs (AMD EPYC).", "optB88-vdW single point on a slab in our DFT code, with a search for lower electronic states, 2 runs (148 to 167 atoms): 110 to 115 s each on 16 vCPUs (AMD EPYC).", "RPBE single point on a slab in our DFT code, with a search for lower electronic states, 2 runs (148 to 167 atoms): 79 to 107 s each on 16 vCPUs (AMD EPYC).", "rev-vdW-DF2 force constants of an adsorbate by finite differences in our DFT code, 4 runs (167 atoms): 1,426 to 1,784 s each on 16 vCPUs (AMD EPYC)."]}